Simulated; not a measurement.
{"formula": "LuPdCuCd", "space_group": "F-43m", "property": "orbital make-up of the electronic states", "method": {"name": "r²SCAN, with Löwdin's projections of the states", "program": "our DFT code", "known_error": "In our tests on 61 crystals, our DFT code and VASP agreed within 0.05 eV on a centre and 1 point on a share nine times in ten, but another choice of orbitals often changes a share by 10 to 60% of itself, and typically moves a centre by 0.1 eV, or by 0.3 for an early metal's d and 0.7 for a metal's p."}, "notes": ["Our DFT code projects the states on free atoms' orbitals, made orthogonal by Löwdin's method, and our own script averages over energy, so counts and shares are approximate.", "A shell's centre is the mean energy of the middle 80% of its filled states, over all its element's atoms, and its marks are the means around their 10% and 90% points. Its count includes its share of the bonds, so a formally empty shell has one too.", "In our tests against measurement (in arXiv:1505.05245 and arXiv:2007.11150), r²SCAN put the d states of Zn and Cd 1.6 to 3.2 eV too high.", "Energies are from the Fermi level, and states are counted down to −12 eV, or −17 for Lu 5d and Cd 4d. A shell may have gaps between its marks, so its centre is a mean and needn't be a level. Weight in a distant band can pull a mark far out, and the centre too.", "Densities of states are of both spins, and are converged to about 5%, except beside narrow peaks and in dips. Those at the Fermi level are averaged over about 0.1 eV, so beside a steep edge they take in its tail.", "The d shell of Lu is wide enough to take in part of the neighbours' states, so its weight in the filled states and at the Fermi level can be too high.", "r²SCAN puts Lu's filled 4f levels too high, so their centre is too shallow.", "These states are calculated without spin–orbit coupling, which would split Lu 4f."], "caution": "Some of these results are doubtful; see the notes after them.", "values": {"filled_shells": {"Lu 5d": {"electrons_per_atom": 2.4, "centre_eV": -2.61, "lower_mark_eV": -5.5, "upper_mark_eV": -0.3}, "Lu 4f": {"electrons_per_atom": 14.0, "centre_eV": -4.96, "lower_mark_eV": -5.0, "upper_mark_eV": -4.9}, "Pd 4d": {"electrons_per_atom": 9.4, "centre_eV": -3.21, "lower_mark_eV": -4.4, "upper_mark_eV": -2.2}, "Cu 3d": {"electrons_per_atom": 9.7, "centre_eV": -3.1, "lower_mark_eV": -3.7, "upper_mark_eV": -2.5}, "Cd 4d": {"electrons_per_atom": 9.9, "centre_eV": -8.97, "lower_mark_eV": -9.1, "upper_mark_eV": -8.9}}, "states_at_the_fermi_level_per_eV_per_atom": 0.47, "mean_states_per_eV_per_atom_in_ranges_from_the_fermi_level": {"−1.5 to 0 eV": 0.45, "−0.3 to 0 eV": 0.5, "0 to 0.3 eV": 0.47, "0 to 1.5 eV": 0.41}, "shares_at_the_fermi_level_percent": {"Lu 5d": 47, "Pd 4d": 9, "Cu 3d": 4, "Cd 4d": 1, "the rest": 40}, "states_at_the_fermi_level_per_eV_per_atom_of_its_element": {"Lu 5d": 0.89, "Lu 4f": 0.002, "Pd 4d": 0.16, "Cu 3d": 0.077, "Cd 4d": 0.01}}, "structure": {"cell": {"a": 6.585}, "sites": [["Lu", "4a", 0, 0, 0], ["Pd", "4c", 0.25, 0.25, 0.25], ["Cu", "4d", 0.75, 0.75, 0.75], ["Cd", "4b", 0.5, 0.5, 0.5]], "relaxed_in": "r²SCAN", "starting_structure": "a calculated one from the Open Quantum Materials Database"}, "ground_state": {"method": "r²SCAN", "program": "our DFT code", "energy_above_hull_meV_per_atom": 82, "magnetic_order": "none"}, "notes_on_the_results": {"notes": ["Within 1.5 eV of the Fermi level the density of states, per eV and atom and averaged over about 0.1 eV, is highest (0.51) at +0.65 eV. Within 1.5 eV of the Fermi level it is lowest (0.20) at the upper end of that range.", "The rest of the states lies in shells that aren't named, such as most elements' outer s, or in no orbital, as between the atoms. At the Fermi level it is so large that the named shells are a poor description. Most metals' empty p shells aren't projected on, so their neighbours' counts and shares take in part of that weight."]}, "run_times": {"this_property": ["Our DFT code, r²SCAN single point with density of states (4 atoms, 9×9×9 k-mesh, 17×17×17 k-mesh for the density of states): 40 s on 4 vCPUs (Intel Xeon)."]}}